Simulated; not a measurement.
{"property": "core-level binding energies and their shifts (XPS)", "surface": "bare Si(100), with buckled dimers (p(2×2))", "species": "NF3 (nitrogen trifluoride), after a reaction on the surface. It is split into N (bonded to the surface's Si) and 3 × F (bonded to the surface's Si). Within the adsorbate 3 F–N bonds opened. Within the slab 1 Si–Si bond opened.", "structure_from": "r²SCAN+rVV10 in our DFT code relaxed it, after a search with a learned potential. That search was for the whole adsorbate and met this product on the way, so other products may lie lower, and the barrier to it wasn't calculated. In that functional it lies at -13.41 eV from the clean slab and the free adsorbate.", "series": ["Core levels of the products of the adsorption of fluorinating gases on bare Si(100), with buckled dimers (p(2×2)), changing the gas", "Core levels of the products of the adsorption of the compounds MF3 on bare Si(100), with buckled dimers (p(2×2)), changing the central atom M", "Core levels of the products of the adsorption of NF3 on the bare (100) faces of group IV, changing the crystal", "Core levels of the products of the adsorption of NF3 on Si(100), changing how the surface is ended"], "slab": "The slab was cut from the bulk crystal, with 7 atomic layers and an H-capped back. The lowest 2 layers and their H are held. Here its cell has 56 Si, 16 H, N and 3 F in all, on 1.18 nm², which makes 0.85 of the added species per nm². The p(2×2) buckling stands in for the real face's closely related c(4×2).", "definition": "A binding energy is the energy that takes one electron out of that atom's core shell, with the other electrons relaxed and the nuclei held, as in the main line of an X-ray photoelectron spectrum (XPS). It counts from the clean face's vacuum level, with the substrate's own lines held where they are on the clean face, as spectra are aligned in practice. A measured spectrum counts from the sample's Fermi level, and so lies several eV lower, so it's the distances between the lines here, the substrate's included, that compare with one. A shift is this line less the other, so that a positive one is a higher binding energy. Its initial-state part is the change in the depth of the shell's Kohn–Sham level without a hole, and its final-state part is the rest, which is negative where the hole is better screened. Satellites, multiplets and vibrations are left out.", "method": "Plane-wave PAW DFT in VASP 6.6.1, in r²SCAN, HSE06 and PBEsol, all on that one structure, with a cutoff of 450 eV, real-space projectors, Gaussian smearing of 0.05 eV, a shifted 2×2 mesh, and the Coulomb kernel cut off across the vacuum. The PAW files are Si_GW, H, N_GW and F. Each energy is the difference of two self-consistent total energies, with and without the hole (ΔSCF). The hole is spherical and has no spin, and the rest of the core is frozen. The runs have no spin. The electron leaves the slab. Our own classical correction turns the thin slab, with a hole in every cell, into a thick solid with one hole. It treats the hole as a charge in a layered dielectric (after Komsa and Pasquarello, Phys. Rev. Lett. 110, 095505, 2013), whose permittivity is the slab's own answer to a field in r²SCAN. With a hole the bands' fillings are held, with few or no empty bands, so VASP's warnings of too few bands and of their order are expected. The energy is minimised until a step gains under 3 meV, or for at most 16 steps (twice, if those still gain over 30), in PBEsol from the ground state's orbitals, and then in each other functional from the last one's. That aims at the state which grows out of the ground state, though where the hole pulls an empty level down, electrons can drift into it. HSE06 took one point of that mesh, plus r²SCAN's change from there to the whole mesh. Charges are Bader's, from critic2, and count the hole's own. They're only a rough guide to a shift, since a hole makes its atom's basin swell, and the border between two atoms of one element moves easily. So a species' gain of Bader electrons overstates what the hole draws from the slab, most of all where its atom is bonded to the surface. A bond here is a distance within about 0.4 Å of the sum of two covalent radii.", "scale": "The calculation gives only differences, so each functional is made to match one measured line of each element, which no shift depends on: F 1s at 694.31 eV in HF gas (as given by Beach, 1985); N 1s at 405.52 eV in NH3 gas (as given by Jana and Herbert, 2023); Si 2p3/2 at 107.1 eV in SiH4 gas (our estimate from the 107.3 eV that Ozaki et al., 2016 give for Si 2p, which we take for the doublet's centre).", "known_errors": "Our lab check was on bare and ended faces of Si, Ge, diamond and SiC, small organic molecules on Si and Ge, and bare III–V faces. r²SCAN missed 31 measured shifts between two lines of one element in one sample by 0.12 eV on average, or 25% of their mean size (HSE06 by 0.12 eV and PBEsol by 0.14 eV), and by 0.6 at most, and had the right sign in 24 of the 25 of 0.2 eV or more. It missed 6 distances between lines of unlike elements by 0.17 eV on average, or 0.06% (HSE06 by 0.16 eV and PBEsol by 0.24 eV), and by 0.3 at most. In a change of those from one species or surface to another it missed by 0.23 eV, or 25% of the changes' mean size. That met our own marks. On the molecules by which we chose the PAW files, r²SCAN's shifts differed on average from those of all-electron PySCF, whose whole core relaxes, by 0.03 eV for F (3%; 8 molecules; 0.01 eV in the final-state part alone), 0.04 eV for N (1%; 8 molecules; 0.02 eV in the final-state part alone) and 0.18 eV for Si (7%; 6 molecules; 0.11 eV in the final-state part alone). In tests on a few insulators and semiconductors, a line moved by 0.03 eV on average and 0.16 at most with the holes twice as far apart, at the same coverage (21 holes, in PBEsol); by 0.03 eV on average and 0.10 at most with a thicker slab (9 holes, in PBEsol); by 0.01 eV on average and 0.08 at most with a finer k-mesh (15 holes, in PBEsol); by 0.03 eV on average and 0.13 at most with a cutoff of 600 eV and exact projectors (9 holes, in r²SCAN). No shift of a surface species from a free molecule was checked against measurements, and such a one also has the error of the face's vacuum level. The lines are for this coverage, and include the field of the species in the other cells. In three PBEsol tests outside metals, a quarter of the coverage moved a line by 0.14 to 0.37 eV, or 14 to 27% of the species' change to the vacuum level. A line also depends on its structure: bonds 0.02 Å shorter moved one molecule's Hf 4f by 0.22 eV.", "substrate": {"about": "Its own lines are of a hole on one atom near the clean slab's middle, which is only 4 Å under its outermost atoms, moved by their initial-state shifts to the mean of that element's atoms there.", "binding_energy_eV": {"Si 2p3/2": {"r²SCAN": 104.24, "HSE06": 104.29, "PBEsol": 104.34}}, "standard_deviation_of_those_atoms'_levels_in_r²SCAN_eV": {"Si": 0.17}, "electronic_permittivity_in_the_slab's_middle_in_r²SCAN": 12.5, "change_of_the_vacuum_level_from_the_clean_face's_in_r²SCAN_eV": 0.36}, "lines": [{"line": "F 1s", "atom": "F1", "which_is": "F, bonded to Si of the surface", "atoms_like_it_with_itself": 1, "bond_lengths_ang": {"surface Si": [1.6]}, "height_over_the_clean_face's_outermost_heavy_atom_ang": 1.1, "binding_energy_eV": {"r²SCAN": 690.48, "HSE06": 690.34, "PBEsol": 690.4}, "shifts": [{"from": "free NF3's F bonded to N", "eV": {"r²SCAN": -4.31, "HSE06": -4.51, "PBEsol": -4.37}, "initial-state_part_in_r²SCAN_eV": -2.29, "final-state_part_in_r²SCAN_eV": -2.02}], "in_r²SCAN": {"bader_charge_without_and_with_the_hole_e": [-0.85, -0.04], "species'_gain_of_bader_electrons_with_the_hole": 0.2, "correction_for_the_hole's_images_already_included_eV": 2.5}}, {"line": "F 1s", "atom": "F2", "which_is": "F, bonded to Si of the surface", "atoms_like_it_with_itself": 2, "bond_lengths_ang": {"surface Si": [1.58]}, "height_over_the_clean_face's_outermost_heavy_atom_ang": 1.4, "binding_energy_eV": {"r²SCAN": 691.3, "HSE06": 691.18, "PBEsol": 691.17}, "shifts": [{"from": "free NF3's F bonded to N", "eV": {"r²SCAN": -3.5, "HSE06": -3.67, "PBEsol": -3.6}, "initial-state_part_in_r²SCAN_eV": -1.78, "final-state_part_in_r²SCAN_eV": -1.72}], "in_r²SCAN": {"bader_charge_without_and_with_the_hole_e": [-0.84, -0.03], "species'_gain_of_bader_electrons_with_the_hole": 0.19, "range_of_the_like_atoms'_initial-state_shifts_from_this_one_eV": [0.0, 0.2], "correction_for_the_hole's_images_already_included_eV": 2.58}}, {"line": "N 1s", "atom": "N3", "which_is": "N, bonded to 3 Si of the surface", "atoms_like_it_with_itself": 1, "bond_lengths_ang": {"surface Si": [1.71, 1.79, 1.8]}, "height_over_the_clean_face's_outermost_heavy_atom_ang": -0.5, "binding_energy_eV": {"r²SCAN": 402.39, "HSE06": 402.42, "PBEsol": 402.46}, "shifts": [{"from": "free NF3's N bonded to 3 F", "eV": {"r²SCAN": -11.81, "HSE06": -12.1, "PBEsol": -11.67}, "initial-state_part_in_r²SCAN_eV": -7.58, "final-state_part_in_r²SCAN_eV": -4.23}], "in_r²SCAN": {"bader_charge_without_and_with_the_hole_e": [-2.25, -1.73], "species'_gain_of_bader_electrons_with_the_hole": 0.41, "correction_for_the_hole's_images_already_included_eV": 2.27}}, {"line": "Si 2p3/2", "atom": "Si4", "which_is": "surface Si bonded to Si, and to 2 F and N of the species", "atoms_like_it_with_itself": 1, "bond_lengths_ang": {"Si": [2.31], "species F": [1.58, 1.59], "species N": [1.71]}, "height_over_the_clean_face's_outermost_heavy_atom_ang": 0.1, "binding_energy_eV": {"r²SCAN": 107.02, "HSE06": 107.04, "PBEsol": 106.81}, "shifts": [{"from": "the substrate's own line", "eV": {"r²SCAN": 2.77, "HSE06": 2.75, "PBEsol": 2.47}, "initial-state_part_in_r²SCAN_eV": 1.47, "final-state_part_in_r²SCAN_eV": 1.3}], "in_r²SCAN": {"bader_charge_without_and_with_the_hole_e": [2.24, 2.06], "correction_for_the_hole's_images_already_included_eV": 2.34}}, {"line": "Si 2p3/2", "atom": "Si5", "which_is": "surface Si bonded to 2 Si, and to F and N of the species", "atoms_like_it_with_itself": 1, "bond_lengths_ang": {"Si": [2.33, 2.43], "species F": [1.6], "species N": [1.8]}, "height_over_the_clean_face's_outermost_heavy_atom_ang": -0.4, "binding_energy_eV": {"r²SCAN": 105.87, "HSE06": 105.91, "PBEsol": 105.79}, "shifts": [{"from": "the substrate's own line", "eV": {"r²SCAN": 1.63, "HSE06": 1.62, "PBEsol": 1.45}, "initial-state_part_in_r²SCAN_eV": 0.99, "final-state_part_in_r²SCAN_eV": 0.64}], "in_r²SCAN": {"bader_charge_without_and_with_the_hole_e": [1.4, 0.81], "correction_for_the_hole's_images_already_included_eV": 2.25}}, {"line": "Si 2p3/2", "atom": "Si6", "which_is": "surface Si bonded to 3 Si, and to N of the species", "atoms_like_it_with_itself": 1, "bond_lengths_ang": {"Si": [2.31, 2.33, 2.47], "species N": [1.79]}, "height_over_the_clean_face's_outermost_heavy_atom_ang": -1.5, "binding_energy_eV": {"r²SCAN": 105.02, "HSE06": 105.08, "PBEsol": 105.03}, "shifts": [{"from": "the substrate's own line", "eV": {"r²SCAN": 0.77, "HSE06": 0.78, "PBEsol": 0.68}, "initial-state_part_in_r²SCAN_eV": 0.63, "final-state_part_in_r²SCAN_eV": 0.14}], "in_r²SCAN": {"bader_charge_without_and_with_the_hole_e": [0.81, -0.37], "correction_for_the_hole's_images_already_included_eV": 2.18}}], "agreement_of_the_functionals": {"shifts_whose_sign_they_agree_on": 6, "shifts_whose_sign_they_disagree_on": 0, "their_mean_span": "0.23 eV, or 6% of the shifts' mean size"}, "clean_face's_top_atoms'_binding_energies_in_r²SCAN_eV": ["Si bonded to 3 Si, 0.0 Å deep: 103.74", "Si bonded to 4 Si, 1.5 Å deep: 104.27", "Si bonded to 3 Si, 0.7 Å deep: 104.46"], "structure": {"about": "In Å, with z along the outward normal. The atoms with lines are numbered, and the rest of the species and the slab's nearest atoms follow.", "cell_ang": [[10.872, 0.0, 0.0], [0.0, 10.872, 0.0], [0.0, 0.0, 21.0]], "atoms": ["F1 0.00 0.00 0.00", "F2 -0.74 2.92 0.28", "N3 -1.75 1.27 -1.61", "Si4 -1.59 2.88 -1.05", "Si5 -0.28 0.24 -1.56", "Si6 -3.19 0.89 -2.60", "F -3.03 3.45 -0.71", "Si -0.59 4.03 -2.79", "Si -4.15 -1.07 -1.83", "Si -2.14 -0.39 -4.25", "Si -0.99 -1.69 -2.67", "Si 1.70 1.24 -2.54", "Si -4.74 2.44 -3.75", "Si 0.50 2.44 -4.14", "Si 1.49 4.62 -1.92"]}, "run_times": ["the ground state of a slab in VASP, in PBEsol and then r²SCAN, with its answer to a field (76 atoms): 375 s on 16 vCPUs (AMD EPYC).", "the ground state of a slab in VASP, in PBEsol and then r²SCAN and then HSE06 (76 atoms): 495 s on 16 vCPUs (AMD EPYC).", "a core hole of a slab in VASP, in PBEsol and then r²SCAN, 6 runs (76 atoms): 162 to 566 s each on 16 vCPUs (AMD EPYC, Intel Xeon).", "a core hole of a slab in VASP, in PBEsol and then r²SCAN and then HSE06, 6 runs (76 atoms): 309 to 469 s each on 16 vCPUs (AMD EPYC, Intel Xeon)."]}